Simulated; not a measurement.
{"formula": "KMgPO4·H2O", "space_group": "Pmn2_1", "property": "Pockels effect", "method": {"name": "r²SCAN perturbation theory for χ⁽²⁾, the Raman tensors, the Born charges and the vibrations at Γ, in a clamped cell at 0 K and at low optical frequency", "program": "The DFT code, with our own scripts for combining those by Veithen, Gonze and Ghosez's formula", "known_error": "The error of these figures isn't known, since our tests against measurement counted no such run."}, "notes": ["The groups that contain hydrogen are held in one orientation here. In a real crystal such groups often turn or are disordered, which can average their share of the effect away.", "The remaining notes are on the crystal's structure and ground state.", "The gap in r²SCAN is typically 20 to 30% too narrow, by our tests."], "caution": "Some of these results are doubtful; see the notes after them.", "values": {"largest_r_pm_per_V": null, "largest_n3r_pm_per_V": null, "largest_n3r_over_the_permittivity_along_the_field_pm_per_V": null}, "structure": {"cell": {"a": 5.575, "b": 8.227, "c": 4.753}, "sites": [["K", "2a", 0, 0.0414, 0], ["Mg", "2a", 0, 0.4831, 0.1261], ["H", "4b", 0.1394, 0.3017, 0.5499], ["P", "2a", 0, 0.7105, 0.5575], ["O", "2a", 0, 0.2887, 0.4278], ["O", "2a", 0, 0.6798, 0.8748], ["O", "2a", 0, 0.8915, 0.4952], ["O", "4b", 0.2204, 0.6239, 0.4174]], "relaxed_in": "r²SCAN", "starting_structure": "a measured one from the Crystallography Open Database"}, "ground_state": {"method": "r²SCAN", "program": "dft", "energy_above_hull_meV_per_atom": 0, "magnetic_order": "none"}, "notes_on_the_results": {"notes": ["This run failed a check, so its figures are only in these notes, as calculated, and aren't given as values. The clamped permittivity, which follows the same vibrations, rests on a polar vibration so soft, at 109 cm⁻¹, that a small error in the forces would change it by more than a fifth. That vibration's kinetic energy is 55% H, 22% K and 18% O. The polar vibrations' springs are so weak, above all that of the one at 109 cm⁻¹, that an error of 0.06 eV/Å² in the force constants could change the result by more than a quarter.", "The electrons' response keeps r²SCAN's own gap, which is about 5.9 eV on its k-mesh, though a mesh can miss the band edges. The cell is clamped, as above its acoustic resonances, so the part that a piezoelectric strain adds is left out.", "r in pm/V, with its electrons' and its ions' parts in brackets, and x, y and z along a, b and c: r₅₁ = +17.7 (+0.24, +17.4), r₃₃ = −1.77 (−0.76, −1.01), r₄₂ = +0.53 (+0.14, +0.39), r₂₃ = +0.23 (+0.15, +0.09), r₁₃ = +0.09 (+0.25, −0.15), and symmetry gives the rest.", "The largest coefficient for any polarisation of the light and direction of the field is 17.7 pm/V, for light polarised at θ = 45° from z and φ = 0° from x, and a field at θ = 87° from z and φ = 180° from x. The clamped permittivity along that field is 11.1.", "Of that coefficient, taken as positive, the electrons give +0.25 pm/V and the ions +17.5. The ions' largest part comes from the vibration at 109 cm⁻¹ (+16.7 pm/V, with its kinetic energy 55% on H, 22% on K and 18% on O). With the force constants stiffer by an assumed error of 0.06 eV/Å², the largest r would be about 10.3 pm/V. With them as much softer, it could change far more.", "The electrons' refractive index n at low frequency is 1.563 for light polarised along a, 1.543 along b and 1.573 along c. A field E changes the refractive index n by −n³rE/2.", "The product n³r reaches 68.3 pm/V, for about the same light and field as r.", "The ratio of n³r to the clamped permittivity along the field reaches 6.18 pm/V, for light polarised at θ = 44° from z and φ = 0° from x, and a field at θ = 69° from z and φ = 180° from x. There n is 1.568, the clamped permittivity is 10.5, and r is 16.8 pm/V, of which the electrons give +0.32 pm/V and the ions +16.5. The ions' largest part comes from the vibration at 109 cm⁻¹ (+15.6 pm/V, with its kinetic energy 55% on H, 22% on K and 18% on O). With the force constants stiffer by an assumed error of 0.06 eV/Å², the r in the largest n³r over the permittivity would be about 9.89 pm/V. With them as much softer, it could change far more.", "The remaining notes are on the crystal's structure and ground state.", "In a separate calculation of its elastic constants at 0 K, a strain lowered the structure's energy, so it came out mechanically unstable. These values are for it undistorted."]}, "run_times": {"this_property": ["r²SCAN DFPT Raman tensors and χ⁽²⁾ with their ground state (20 atoms, 24 k-points, 60-point k-mesh for the density and further k-points of its own for the field's response): 42 s on 16 vCPUs (AMD EPYC).", "r²SCAN DFPT Γ-point phonons, permittivity and Born charges with their ground state (20 atoms, 48 k-points, further k-points of its own for the field's response): 44 s on 16 vCPUs (AMD EPYC).", "Together these used 23 vCPU-minutes."]}}